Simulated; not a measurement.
{"property": "capture of carriers at a defect's level", "host": "wurtzite GaN", "formula": "GaN", "space_group": "P6_3mc", "defect": "Mn on a site of Ga next to Sn on a site of Ga", "symbol": "Mn_Ga–Sn_Ga", "level": "(+2/+1)", "series": ["Capture at the levels of Mn_Ga–Sn_Ga in wurtzite GaN", "Capture at the (+2/+1) level of Mn_Ga in wurtzite GaN, alone and with a neighbouring defect", "Capture at the (+2/+1) level of Sn_Ga in wurtzite GaN, alone and with a neighbouring defect"], "method": "Every value is calculated by DFT, and not measured, in our plane-wave PAW DFT code. Each is under its method's name: the screened hybrid HSE06; DD-r²SCAN, which is r²SCAN with a share of 1/ε∞ = 0.184 of unscreened exact exchange; the middle-range hybrid HISS; or plain r²SCAN, whose gap is too narrow. The cell has 156 sites, on r²SCAN's lattice, with one mean-value k-point and smooth cutoffs centred on 480 eV (HSE06 and HISS) and 510 eV (DD-r²SCAN and r²SCAN). Each charge's start came from a search of many sites, shapes and spins in r²SCAN and HSE06, on an earlier build. HSE06 relaxed those starts. To find two states that a downhill path joins, one charge's structure is then given the other charge and relaxed. Each method relaxed both states at those spins, and followed each along the line through the minima, with closed shells kept unpolarised. Lower electronic states were searched for at both minima's structures, and not at the other points. The points take a looser SCF tolerance than the default, which moved a test's energy by under 0.2 meV. Where the carrier leaves its orbital on the defect, the difference of the two curves is extended as a straight line. Levels have Kumagai and Oba's correction (Phys. Rev. B 89, 195205), and count from that method's own band edges. The ions beyond the cell are added, as a second vibration that a point charge displaces, to the relaxation energies, Huang–Rhys factors, light, barriers and cross-sections. Cross-sections follow Alkauskas, Yan and Van de Walle (Phys. Rev. B 90, 075202), on each method's anharmonic curves. All take HSE06's electron–phonon coupling with the bands within 26 meV of the edge, uncorrected for the cell's charge, and a point charge's Sommerfeld factor at HSE06's harmonic mean mass. That analysis is by our own code. There is no spin–orbit coupling, dispersion term, vibrational entropy or narrowing of the gap by vibrations.", "lab_check": {"result": "This kind missed most of the marks that were set before it was compared with measurements. Only its levels passed. The figures are HSE06's, mostly for Si, Ge and GaN, and no gate oxide or silicon nitride was checked.", "levels": "Passed in HSE06 and DD-r²SCAN, and missed in the other two. 55 of 57 were found, and missed by 0.13 eV on average (10% of the gap), and by up to 0.67. DD-r²SCAN's missed by 0.13, HISS's by 0.18 and r²SCAN's by 0.28. Differences within a host missed by 0.14 eV, which is 90% of their mean size, though those over 0.2 eV had the right sign in 93% of pairs. The only three in oxides (Ga₂O₃ and ZnO) were all about 0.4 eV too shallow (34 to 71% of their depth). HSE06's gaps of GaN and AlN are 8% too narrow, and the other hybrids' 5 to 16% too wide. Oxides' gaps may be further off.", "relaxation_energies": "Missed. 20 were too large by 0.17 eV on average (53% of the measured mean), as an offset and not a factor, and the other hybrids' were larger still. In GaN about 0.07 eV of that comes from how the measured ones are defined. Changes within a host were good to 28%, and those over 0.1 eV had the right sign in 96% of pairs. Ten phonon energies were 37% too low, largely as they leave out the ions beyond the cell.", "light": "Missed. All 16 energies were too low, by 0.45 eV on average (17%; DD-r²SCAN's missed by 12% and HISS's by 11%) and by up to 1.3 in ZnO, though changes over 0.2 eV within a host all had the right sign. Ten widths in GaN were within 11% on average, but their order was unreliable.", "cross_sections": "Missed badly. 30 of 44 got a value. The 16 that release under three times their relaxation energy were off by a median factor of 10, and by up to 10⁵. The other 14 were off by a median factor of about 6,000, and by up to 10¹⁰ or more, nearly all too low, as were all 7 at attractive centres.", "barriers": "Missed. The cross-sections' own had a value for only 11, which missed by 0.02 eV on average, or as much as their size. Of the 16 classical barriers on the curves, 8 were under 0.1 eV, and the rest were 0.12 to 2.3 eV. So a high barrier or a small cross-section here doesn't show that the real capture is slow."}, "known_error": "A random sample, of 69 levels of 25 defects, was repeated in HSE06 in a cell about twice as large, at one k-point. In gaps over 2 eV the levels moved by 0.3% of the gap on average, the relaxation energies by 1.5% of their mean and the barriers by 5% of theirs. In narrower gaps those were 1.3%, 7% and 27%, the last mostly in a few cases. Cross-sections typically moved under twofold, but at worst by over 10⁵ (in Ge). By the later, fuller set of those repeats, about one in nine distances between the minima, and one in seven Huang–Rhys factors, moved by 10% or more. Searching 26 crossings in all coordinates changed their barriers by about 20% of their mean, and lowered 5 by over 0.1 eV. In a small cell, VASP's HSE06 repeated 172 sums of the two relaxation energies to 0.3% of their mean in the wider gaps, and to 0.5% in the narrower. In one more it ended in another electronic state, and was 55% higher. A barrier that rests on an extended curve is rough. Searching 61 defects again, with three times the random moves, found a lower state at 7 of their 183 stable charges (4%).", "definitions": "Q is the mass-weighted distance along the straight line from the higher charge's minimum (x = 0) to the lower's (x = 1). A charge's relaxation energy is its energy at the other's structure above its own minimum. Its phonon energy is from the cell's curvature along Q about that minimum, and its Huang–Rhys factor counts the phonons in its relaxation. A barrier on the curves is the least classical energy at which the two states meet, with the carrier at its band's edge. Tunnelling or a crossing off the line can make a real activation energy far lower, and a repulsive centre's field adds to it. Marcus's is (released − λ)²/4λ, for the mean relaxation energy λ, where the two are within twofold. A capture is inverted if it releases more than the final charge's relaxation energy. Light's energies are vertical ones, between the level and that band's edge. They're given where they lie in the gap and both charges keep the carrier on the defect, and don't show that it glows. A width is at half height, for a Gaussian. It takes one vibration along the line for all those in the cell, and so is narrower than they would give wherever soft and stiff ones both take part. A cross-section is for direct capture by many phonons alone, into one final structure, and is the coefficient over √(3kT/m), with the density-of-states mass. It leaves out capture through excited or hydrogen-like states, other vibrations, Auger capture and light, so a real one can be far larger. The carrier is taken to be in its band, though many oxides trap holes by themselves. A host's atom between the sites, with an empty site beside it, has sometimes just swung aside by about 1 Å, with its bonds whole. A small v is a vacancy.", "notes_with_values_in_HSE06_unless_they_name_another_method": ["Some of these results are doubtful; see the notes after them."], "band_gap_eV": {"HSE06": 3.21, "DD-r²SCAN": 3.69, "HISS": 4.06, "r²SCAN": 2.36}, "level_above_valence_band_eV": {"HSE06": 0.44, "DD-r²SCAN": 0.6, "HISS": 0.44, "r²SCAN": 0.37}, "distance_between_the_minima_u½Å": {"HSE06": 1.46, "DD-r²SCAN": 1.43, "HISS": 1.42, "r²SCAN": 1.45}, "longest_move_of_an_atom_Å": {"HSE06": 0.14, "DD-r²SCAN": 0.14, "HISS": 0.14, "r²SCAN": 0.14}, "part_of_each_relaxation_energy_from_ions_beyond_the_cell_eV": 0.14, "states": [{"charge": 2, "net_spin_μB": 3, "structure_in_HSE06": "One Mn lies on a 4-fold site of Ga, with 4 N at 1.84 to 1.99 Å. One Sn lies on a 4-fold site of Ga, with 4 N at 2.03 to 2.05 Å. Those two atoms are 3.25 Å apart.", "relaxation_energy_eV": {"HSE06": 0.59, "DD-r²SCAN": 0.57, "HISS": 0.59, "r²SCAN": 0.54}, "phonon_energy_meV": {"HSE06": 44, "DD-r²SCAN": 44, "HISS": 45, "r²SCAN": 42}, "Huang_Rhys_factor": {"HSE06": 12.0, "DD-r²SCAN": 11.0, "HISS": 11.0, "r²SCAN": 11.0}}, {"charge": 1, "net_spin_μB": 4, "structure_in_HSE06": "One Mn lies on a 4-fold site of Ga, with 4 N at 1.94 to 2.06 Å. One Sn lies on a 4-fold site of Ga, with 4 N at 2.02 to 2.05 Å. Those two atoms are 3.27 Å apart.", "relaxation_energy_eV": {"HSE06": 0.71, "DD-r²SCAN": 0.7, "HISS": 0.75, "r²SCAN": 0.63}, "phonon_energy_meV": {"HSE06": 47, "DD-r²SCAN": 47, "HISS": 49, "r²SCAN": 44}, "Huang_Rhys_factor": {"HSE06": 14.0, "DD-r²SCAN": 13.0, "HISS": 14.0, "r²SCAN": 13.0}}], "electron_capture": {"reaction": "Mn_Ga–Sn_Ga(+2) + e⁻ → Mn_Ga–Sn_Ga(+1)", "centre": "attractive", "energy_released_eV": {"HSE06": 2.77, "DD-r²SCAN": 3.09, "HISS": 3.62, "r²SCAN": 1.99}, "barrier_rests_on_an_extended_curve_in": "HSE06, DD-r²SCAN, HISS and r²SCAN", "barrier_on_the_curves_eV": {"HISS": "over 2.5"}, "Marcus's_barrier_eV": {"HSE06": 1.72, "DD-r²SCAN": 2.36, "HISS": "over 2.5", "r²SCAN": 0.85}, "emitted_light_eV": {"HSE06": 2.06, "DD-r²SCAN": 2.38, "HISS": 2.87, "r²SCAN": 1.36}, "its_width_at_0_K_eV": {"HSE06": 0.48, "DD-r²SCAN": 0.49, "HISS": 0.51, "r²SCAN": 0.44}, "absorbed_light_that_frees_the_carrier_eV": {"DD-r²SCAN": 3.65}, "doubts_on_the_cross_section": "In HSE06 the capture releases over three times its relaxation energy, where one vibration gives far too little, and other routes usually take over. An attractive centre often captures much faster through its hydrogen-like states.", "direct_multiphonon_cross_section_at_300_K_cm²": {"HSE06": "under 1e-24", "DD-r²SCAN": "under 1e-24", "HISS": "under 1e-24", "r²SCAN": 2.1e-22}, "in_HSE06": {"coupling_eV_per_u½Å": 0.0018, "coupling_taken_at": "Mn_Ga–Sn_Ga(+1)", "Sommerfeld_factor_at_300_K": 15.0}}, "hole_capture": {"reaction": "Mn_Ga–Sn_Ga(+1) + h⁺ → Mn_Ga–Sn_Ga(+2)", "centre": "repulsive", "energy_released_eV": {"HSE06": 0.44, "DD-r²SCAN": 0.6, "HISS": 0.44, "r²SCAN": 0.37}, "barrier_rests_on_an_extended_curve_in": "DD-r²SCAN", "barrier_on_the_curves_eV": {"HSE06": 0.01, "DD-r²SCAN": 0.0, "HISS": 0.01, "r²SCAN": 0.02}, "Marcus's_barrier_eV": {"HSE06": 0.02, "DD-r²SCAN": 0.0, "HISS": 0.02, "r²SCAN": 0.02}, "absorbed_light_that_frees_the_carrier_eV": {"HSE06": 1.16, "DD-r²SCAN": 1.31, "HISS": 1.19, "r²SCAN": 1.0}, "direct_multiphonon_cross_section_at_300_K_cm²": {"HSE06": 1.1e-16, "DD-r²SCAN": 1.7e-16, "HISS": 1.1e-16, "r²SCAN": 1e-16}, "its_range_among_the_hybrids_in_decades": 0.2, "in_HSE06": {"coupling_eV_per_u½Å": 0.063, "coupling_taken_at": "Mn_Ga–Sn_Ga(+2)", "Sommerfeld_factor_at_300_K": 0.0056, "coefficient_at_300_K_cm³_per_s": 1.1e-09, "cross_section_cm²": {"150 K": 2.7e-17, "450 K": 2e-16}, "its_activation_energy_near_300_K_eV": 0.04}}, "agreement_between_methods": {"the_level_lies": {"in the gap's lower half": "HSE06, DD-r²SCAN, HISS and r²SCAN"}, "the_lower_barrier_on_the_curves_is": {"the hole's": "HSE06, DD-r²SCAN, HISS and r²SCAN"}, "the_electron's_capture_is": {"inverted": "HSE06, DD-r²SCAN, HISS and r²SCAN"}, "the_hole's_capture_is": {"not inverted": "HSE06, HISS and r²SCAN", "inverted": "DD-r²SCAN"}, "range_of_λ_among_the_hybrids_as_percent_of_its_mean": 5}, "atoms_in_HSE06": {"orbital_that_takes_the_carrier": "By Löwdin's projections at x = 0.5 and one k-point, which can make like atoms differ, it has 37% on Mn1 (mostly d), 24% on N1 (mostly p) and 16% on N2 (mostly p), and 3% on the half of the atoms that is furthest from the defect.", "bonds_and_near_distances_that_change_most_Å_from_+2_to_+1": ["N1–Mn1 1.842 → 1.948", "Ga1–N1 2.017 → 1.923", "N2–Mn1 1.865 → 1.951", "Ga2–N2 2.005 → 1.920", "N4–Mn1 1.990 → 2.061", "N3–Mn1 1.866 → 1.936"], "columns": "atom | place at x = 0, in Å from the defect's middle | move to x = 1, in Å | moments at x = 0 and 1, in μB | Bader charges likewise", "nearest_atoms": ["Mn1 | 0.80 -1.42 0.01 | 0.00 -0.04 -0.01 | 2.97 3.66 | 1.66 1.57", "Sn1 | -0.80 1.42 -0.01 | 0.00 -0.02 -0.01 | 0.01 0.02 | 2.07 2.07", "N1 | 2.32 -2.28 -0.59 | 0.14 -0.02 -0.01 | -0.07 0.05 | -1.51 -1.67", "N2 | -0.74 -2.28 -0.58 | -0.13 0.01 -0.02 | -0.04 0.03 | -1.54 -1.66", "N3 | 0.78 -1.39 1.88 | 0.00 -0.02 0.06 | -0.05 -0.03 | -1.53 -1.60", "N4 | 0.88 0.46 -0.67 | -0.01 0.03 -0.03 | 0.09 0.08 | -1.65 -1.68", "N5 | -0.80 3.34 -0.66 | -0.01 0.00 0.00 | 0.00 0.01 | -1.66 -1.66", "N6 | -2.46 0.44 -0.66 | -0.02 0.01 0.00 | 0.00 0.00 | -1.66 -1.66", "N7 | -0.81 1.40 2.04 | 0.00 -0.01 0.00 | 0.00 0.00 | -1.66 -1.67", "Ga1 | 3.99 -1.33 0.03 | 0.03 -0.02 -0.01 | 0.01 0.02 | 1.69 1.70", "Ga2 | -2.43 -1.39 0.04 | -0.03 -0.01 -0.01 | 0.01 0.02 | 1.69 1.70"]}, "curves_in_HSE06": {"columns": "x | Q in u½Å | the cell's energy in eV above its own minimum, of Mn_Ga–Sn_Ga(+2) | of Mn_Ga–Sn_Ga(+1). Brackets mark a point that the curve leaves out, as one charge's electrons are changing their state there or before it, and a dash one that wasn't obtained.", "points": ["-2.12 | -3.09 | 2.611 | –", "-1.58 | -2.31 | 1.411 | –", "-1.06 | -1.55 | 0.614 | –", "-0.54 | -0.79 | 0.152 | (1.278)", "0.00 | 0.00 | 0.000 | 0.570", "0.25 | 0.36 | 0.030 | 0.319", "0.50 | 0.73 | 0.118 | 0.141", "0.75 | 1.09 | 0.259 | 0.035", "1.00 | 1.46 | 0.445 | 0.000", "1.50 | 2.18 | (0.919) | 0.137", "2.05 | 2.99 | (1.485) | 0.593", "2.62 | 3.82 | – | 1.391", "3.24 | 4.72 | – | 2.587"]}, "host_crystal": {"primitive_cell_Å": ["3.1839 0.0000 0.0000", "-1.5920 2.7574 0.0000", "0.0000 0.0000 5.1846"], "supercell_matrix": [[3, -1, 1], [-2, -3, 2], [1, -2, -2]], "nearest_image_Å": 12.6, "means_over_directions_in_r²SCAN": {"optical_permittivity": 5.43, "static_permittivity": 9.95, "mean_longitudinal_optical_phonon_meV": 91}, "masses_of_one_band_and_valley_in_HSE06": {"electron": {"density_of_states": 0.2, "harmonic_mean": 0.2}, "hole": {"density_of_states": 1.4, "harmonic_mean": 0.51}}}, "notes_on_the_results": {"notes_with_values_in_HSE06_unless_they_name_another_method": ["In the search for starts this pair at +2 lay above its separated parts at every Fermi level, so there it isn't bound, and would last only while they can't move."]}, "run_times": ["HSE06 relaxation and search for lower electronic states in our DFT code, 3 runs (156 atoms): 38 to 48 s each on one H100.", "HSE06 in our DFT code: both charges' relaxations, the points of both curves, and the searches for lower electronic states (156 atoms): 277 s on one H100.", "HSE06 relaxation of the perfect supercell, and band edges in the primitive cell, in our DFT code (156 atoms): 19 s on one H200.", "HSE06 electron–phonon couplings with the band edges in our DFT code (156 atoms): 180 s on one H100.", "DD-r²SCAN in our DFT code: both charges' relaxations, the points of both curves, and the searches for lower electronic states (156 atoms): 327 s on one H100.", "DD-r²SCAN relaxation of the perfect supercell, and band edges in the primitive cell, in our DFT code (156 atoms): 17 s on one H200.", "HISS in our DFT code: both charges' relaxations, the points of both curves, and the searches for lower electronic states (156 atoms): 373 s on one H100.", "HISS relaxation of the perfect supercell, and band edges in the primitive cell, in our DFT code (156 atoms): 28 s on one H200.", "r²SCAN in our DFT code: both charges' relaxations, the points of both curves, and the searches for lower electronic states (156 atoms): 1,545 s on 32 vCPUs (AMD EPYC 9755).", "r²SCAN relaxation of the perfect supercell, and band edges in the primitive cell, in our DFT code (156 atoms): 12 s on one H200."]}